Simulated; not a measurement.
{"formula": "K2Cu3ZrF12", "space_group": "C2", "property": "relaxed structure and formation energy", "method": {"name": "r²SCAN+U (U = 3 eV on Cu)", "program": "dft", "known_error": "On oxides, oxysalts and halides of mono- and divalent Cu in our tests, each left out of the fit of its elements' energies, it missed measured formation enthalpies by 0.02 eV per atom on average. Its competing phases and elements may have used any of our builds. Put on one zero, their energies agreed within 0.13 meV per atom in nine of ten, but about one magnetic run in fifty ended in another state."}, "notes": ["A learned potential took the relaxation's first steps, and DFT finished it. No distortion of lower symmetry was looked for, except any that an order of spins or orbitals brings, so the crystal may be unstable against one.", "The hull is built from a list of measured and predicted phases of these elements, in the same method. Most of those were relaxed by a learned potential and then loosely by DFT, which in a few left the potential's cell as it was.", "The energies of the metals with a U, and of O₂, F₂ and Cl₂, each have a shift that is fitted to measured formation enthalpies.", "A label such as Cu1 counts that element's sites, in the structure's order.", "The formation energy is relative to bcc K, Cu's fitted energy, ω-Zr (not its usual form) and F₂'s fitted energy.", "Our list of phases has no other structure of this formula, so none was compared.", "Its gap is called direct or indirect in the zone of the magnetic cell, which is twice as large as the crystal's primitive cell and folds its bands.", "In our tests on five chlorides and bromides, the gap in r²SCAN with a U was up to 1.5 eV too narrow. We have tested no fluoride, whose gap may be several eV too narrow.", "r²SCAN+U can choose the wrong magnetic order, or give one to a crystal that really has none."], "caution": "Some of these results are doubtful; see the notes after them.", "structure": {"cell": {"a": 12.304, "b": 7.098, "c": 7.925, "beta": 120.73}, "sites": [["K", "4c", 0.0707, 0, 0.2749], ["Cu", "2a", 0, 0.5651, 0], ["Cu", "4c", 0.2489, 0.3221, 0.0037], ["Zr", "2b", 0, 0.5795, 0.5], ["F", "4c", 0.0807, 0.6003, 0.3347], ["F", "4c", 0.1141, 0.767, 0.0381], ["F", "4c", 0.1147, 0.7936, 0.6631], ["F", "4c", 0.1187, 0.3694, 0.0596], ["F", "4c", 0.1248, 0.3841, 0.6721], ["F", "4c", 0.1855, 0.072, 0.9491]], "relaxed_in": "r²SCAN+U (U = 3 eV on Cu)", "before_relaxation": {"source": "a calculated one from the Alexandria database", "space_group": "R-3m", "cell": {"a": 7.093, "c": 20.925}, "sites": [["K", "6c", 0, 0, 0.4058], ["Cu", "9d", 0.5, 0, 0.5], ["Zr", "3a", 0, 0, 0], ["F", "18h", 0.1354, 0.8646, 0.1859], ["F", "18h", 0.1373, 0.8627, 0.9452]]}}, "values": {"formation_energy_eV_per_atom": -2.739, "energy_above_hull_meV_per_atom": 59, "band_gap_eV": 3.13, "gap_is_direct": true, "least_direct_gap_eV": 3.13, "density_g_per_cm3": 3.28, "volume_Å3_per_atom": 16.52, "magnetic_order": "antiferromagnetic", "kind_of_order_is_decided_in_this_method": false, "net_moment_μB_per_formula_unit": 0.0, "dimensions_of_bonding": 3, "is_polar": true, "nearest_neighbours_Å": {"Cu–F": 1.89, "Zr–F": 2.0, "K–F": 2.75}, "neighbours": {"K": "7 F at 2.75 to 3.34 Å [3 more F at 3.56 to 3.64 Å]", "Cu1 and Cu2": "6 F (4 at 1.89 to 1.92 and 2 at 2.30 to 2.32 Å) [CuF₆ octahedron, uneven bonds, angles 82 to 101°]", "Zr": "6 F (2 at 2.00, 2 at 2.01 and 2 at 2.03 Å) [ZrF₆ octahedron, angles 83 to 94°]", "F1": "1 Zr at 2.01 Å, 1 Cu at 2.32 Å (Zr–F–Cu 132°) and 1 K at 2.87 Å", "F2": "2 Cu at 1.92 Å (140° apart) and 2 K at 2.75 and 2.88 Å", "F3": "1 Zr at 2.03 Å, 1 Cu at 2.30 Å (Zr–F–Cu 131°) and 2 K at 2.96 and 3.19 Å", "F4": "2 Cu at 1.89 and 1.90 Å (135° apart) and 1 K at 3.34 Å", "F5": "1 Zr at 2.00 Å and 1 Cu at 2.31 Å (Zr–F–Cu 138°)", "F6": "2 Cu at 1.90 Å (138° apart) and 1 K at 2.76 Å"}, "shortest_distances_of_other_pairs_Å": {"Cu–Cu": 3.5, "K–Cu": 3.62, "K–K": 3.78, "K–Zr": 3.8, "Cu–Zr": 3.94}, "lowest_mixture_of_other_formulas": [{"formula": "KZrF5", "space_group": "P-1", "share_of_atoms": 0.389, "formation_energy_eV_per_atom": -3.859, "structure_is_from": "the Materials Project"}, {"formula": "CuF2", "space_group": "P2_1/c", "share_of_atoms": 0.333, "formation_energy_eV_per_atom": -1.878, "structure_is_from": "the Materials Project"}, {"formula": "KCuF3", "space_group": "I4/mcm", "share_of_atoms": 0.278, "formation_energy_eV_per_atom": -2.417, "structure_is_from": "the Materials Project"}], "energy_above_that_mixture_meV_per_atom": 59}, "notes_on_the_results": {"notes": ["The crystal's relaxation began in space group R-3m with 18 atoms in the primitive cell, and didn't keep that symmetry.", "Through its 6 F, each Cu shares corners with 4 Cu (Cu–F–Cu 135 to 140°) and 2 Zr. Through its 6 F, Zr shares corners with 6 Cu. That count leaves out K.", "The magnetic order is undecided, since the lowest states are too close to rank with confidence.", "The gap depends on the order: in r²SCAN+U and on the same k-points, another state, with a net moment of 1.0 μB per formula unit, has a gap that is 0.14 eV narrower.", "Occupations of the d shells' natural orbitals, out of 1 for each spin, with U = 3 eV on Cu: Cu1, majority 1.00 × 2, 0.99 × 3 and minority 1.00 × 2, 0.99 × 2, 0.21; Cu2, majority 1.00 × 2, 0.99 × 3 and minority 1.00 × 2, 0.99 × 2, 0.21.", "The electrons with a U may settle in several states, and this is the lowest that a search found in this cell."]}, "run_times": {"relaxation_and_ground_state": ["The learned potential PET-MAD, first guess at the structure, which DFT may not use (18 atoms): 12 s on 4 vCPUs (AMD EPYC).", "r²SCAN+U single point, 18 runs: from 9 s (18 atoms, 25 k-points, light settings) to 93 s (36 atoms, 16 k-points, spin-polarised, light settings) on 4 vCPUs (Intel Xeon), summing to 11 min.", "r²SCAN+U single point, 26 runs (spin-polarised): from 14 s (36 atoms, 16 k-points, light settings) to 6.7 min (36 atoms, 100 k-points) on 16 vCPUs (Intel Xeon), summing to 29 min.", "r²SCAN+U search for the lowest filling of the orbitals, 3 runs (spin-polarised, light settings): from 76 s (36 atoms, 6 k-points) to 2.2 min (18 atoms, 8 k-points) on 4 vCPUs (Intel Xeon), summing to 5.0 min.", "r²SCAN+U relaxation, 5 runs (spin-polarised): from 11 s (18 atoms, 50 k-points, 6 steps) to 1.7 min (36 atoms, 18 k-points, 5 steps) on 16 vCPUs (Intel Xeon), summing to 4.7 min.", "r²SCAN+U single point with band energies, 3 runs (36 atoms, 100 k-points, spin-polarised): from 2.4 min (bands at 11 k-points) to 4.5 min (bands at 70 k-points) on 16 vCPUs (Intel Xeon), summing to 10 min.", "Together these used 13 vCPU-hours."]}}